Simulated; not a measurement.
{"formula": "Sr3Ag4Si4", "space_group": "Immm", "property": "Bader charges", "method": {"name": "r²SCAN, with Bader's analysis of the density", "program": "our DFT code", "known_error": "In our tests on over 100 crystals, our DFT code's and VASP's mean charges of an element differed by 0.01 e in the median, and by about 0.3 e at most, in perchlorates, where our DFT code's match a calculation with all the electrons."}, "notes": ["Sites are numbered by element in the order of the structure's list, and are given only where an element's atoms differ by 0.05 e or more.", "A Bader charge is not an oxidation state: in a salt it's usually smaller, and in an alloy it also counts how the atoms share the space.", "Our own script averages the atoms' charges, and gives any maximum of the density on a bond between two like atoms of a non-metal or metalloid to those atoms.", "Electrons between the atoms, as in an electride, count as an atom's unless the density has a maximum there."], "structure": {"cell": {"a": 4.422, "b": 4.456, "c": 25.45}, "sites": [["Sr", "2a", 0, 0, 0], ["Sr", "4j", 0.5, 0, 0.1489], ["Ag", "4i", 0, 0, 0.2499], ["Ag", "4j", 0.5, 0, 0.4037], ["Si", "4i", 0, 0, 0.4541], ["Si", "4j", 0.5, 0, 0.3041]], "relaxed_in": "r²SCAN", "starting_structure": "a calculated one from the Alexandria database"}, "values": {"mean_charges_e": {"Sr": 1.41, "Ag": -0.55, "Si": -0.51}, "charges_of_unlike_sites_e": {"Ag1": -0.41, "Ag2": -0.69, "Si1": -0.68, "Si2": -0.34}, "mean_basin_volumes_Å3": {"Sr": 19.3, "Ag": 24.0, "Si": 24.2}}, "ground_state": {"method": "r²SCAN", "program": "our DFT code", "energy_above_hull_meV_per_atom": 82, "magnetic_order": "none"}, "run_times": {"this_property": ["Our DFT code, r²SCAN single point with Bader charges (11 atoms, 400 k-points): 14 s on 16 vCPUs (AMD EPYC)."]}}